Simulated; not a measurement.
{"formula": "C22H8I2O2", "space_group": "P2_1/c", "property": "Bader charges", "method": {"name": "r²SCAN+rVV10, with Bader's analysis of the density", "program": "our DFT code", "known_error": "In our tests on over 100 crystals, our DFT code's and VASP's mean charges of an element differed by 0.01 e in the median, and by about 0.3 e at most, in perchlorates, where our DFT code's match a calculation with all the electrons."}, "notes": ["Sites are numbered by element in the order of the structure's list, and are given only where an element's atoms differ by 0.05 e or more.", "A Bader charge is not an oxidation state: in a salt it's usually smaller, and in an alloy it also counts how the atoms share the space.", "Our own script averages the atoms' charges, and gives any maximum of the density on a bond between two like atoms of a non-metal or metalloid to those atoms.", "The values leave out spin–orbit coupling."], "caution": "The crystal's structure or ground state is in some doubt; see the notes after the results.", "structure": {"cell": {"a": 4.194, "b": 20.837, "c": 8.836, "beta": 99.44}, "sites": [["C", "4e", 0.0192, 0.1455, 0.069], ["C", "4e", 0.0442, 0.5334, 0.5099], ["C", "4e", 0.1038, 0.0803, 0.0905], ["C", "4e", 0.2113, 0.6642, 0.5513], ["C", "4e", 0.2369, 0.0886, 0.6194], ["C", "4e", 0.2854, 0.5523, 0.6339], ["C", "4e", 0.3265, 0.0244, 0.6408], ["C", "4e", 0.3567, 0.0627, 0.2199], ["C", "4e", 0.3738, 0.6182, 0.6563], ["C", "4e", 0.3836, 0.1345, 0.7195], ["C", "4e", 0.4401, 0.5059, 0.7378], ["H", "4e", 0.0519, 0.1028, 0.5246], ["H", "4e", 0.1435, 0.18, 0.1496], ["H", "4e", 0.2178, 0.5128, 0.0639], ["H", "4e", 0.3116, 0.1843, 0.7029], ["O", "4e", 0.4931, 0.1032, 0.3094], ["I", "4e", 0.3167, 0.7379, 0.083]], "relaxed_in": "r²SCAN+rVV10", "starting_structure": "a measured one from the Crystallography Open Database"}, "values": {"mean_charges_e": {"C": 0.06, "H": 0.09, "O": -1.19, "I": 0.19}, "charges_of_unlike_sites_e": {"C1": 0.03, "C2": -0.01, "C3": -0.03, "C4": -0.26, "C5": 0.0, "C6": -0.01, "C7": -0.03, "C8": 0.99, "C9": 0.01, "C10": -0.03, "C11": -0.04}, "mean_basin_volumes_Å3": {"C": 9.7, "H": 6.0, "O": 17.4, "I": 42.6}}, "ground_state": {"method": "r²SCAN+rVV10", "program": "our DFT code", "energy_above_hull_meV_per_atom": 214, "magnetic_order": "none"}, "notes_on_the_results": {"notes": ["The remaining notes are on the crystal's structure and ground state.", "Its volume ends 5% smaller than in the measured structure from which it began. The calculation leaves out thermal and zero-point expansion.", "In our tests on crystals of molecules, so narrow a gap in r²SCAN+rVV10 was typically 25 to 40% narrower than HSE06's, which may itself be too narrow."]}, "run_times": {"this_property": ["Our DFT code, r²SCAN+rVV10 single point with Bader charges (68 atoms, 54 k-points): 2.0 min on 16 vCPUs (Intel Xeon)."]}}